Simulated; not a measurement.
{"formula": "Sc2ZrCo", "space_group": "Pnma", "property": "plasma frequency and Fermi velocity", "method": {"name": "r²SCAN", "program": "The DFT code and BoltzTraP2 26.3.1", "known_error": "In our tests on 28 metals, its plasma frequencies missed the measured ones by 13% in the median and were mostly too high, most of all in the magnets Fe and FeSn, at 1.7 and 2.6 times the measured."}, "notes": ["BoltzTraP2 interpolated the bands from 300 irreducible k-points. The sums over the Fermi surface are at 300 K, without spin–orbit coupling. The plasma frequency is Drude's, unscreened. All electrons are taken to have one mean free path λ, which isn't calculated. Correlations that make electrons heavier are left out.", "The remaining notes are on the crystal's structure and ground state.", "r²SCAN puts the magnetic metals Cr, Fe and Co too low in energy beside many of their compounds, so one that has been made can seem unstable, most of all where that element is among its competing phases."], "values": {"plasma_frequency_eV": 1.98, "rms_fermi_velocity_1e5_m_per_s": 1.76, "resistivity_times_mean_free_path_1e-16_ohm_m2": 23.7, "lowest_plasma_frequency_eV": 1.71, "highest_plasma_frequency_eV": 2.4, "resistivity_times_mean_free_path_along_best_axis_1e-16_ohm_m2": 16.9, "resistivity_times_mean_free_path_along_worst_axis_1e-16_ohm_m2": 31.0}, "structure": {"cell": {"a": 6.32, "b": 8.787, "c": 5.81}, "sites": [["Sc", "8d", 0.1765, 0.0642, 0.1785], ["Zr", "4c", 0.0388, 0.25, 0.6259], ["Co", "4c", 0.3919, 0.25, 0.4673]], "relaxed_in": "r²SCAN", "starting_structure": "a calculated one from the Alexandria database"}, "ground_state": {"method": "r²SCAN", "program": "dft", "energy_above_hull_meV_per_atom": 49, "magnetic_order": "none"}, "notes_on_the_results": {"notes": ["The plasma frequency is 2.40 eV along a, 1.74 along b and 1.71 along c, with a root mean square of 1.98. On their own k-mesh, these sums have 0.97 states per eV and atom at the Fermi level.", "The resistivity times λ is 16.9 × 10⁻¹⁶ Ω m² along a, 28.5 along b and 31.0 along c, with a harmonic mean of 23.7."]}, "run_times": {"this_property": ["r²SCAN single point with band energies, 5 runs (16 atoms, 150 k-points): from 16 s (bands at 54 k-points) to 44 s (bands at 320 k-points) on 16 vCPUs, summing to 2.4 min.", "BoltzTraP2, band interpolation and Boltzmann transport, 3 runs (16 atoms): from 3 s (11 bands, 54 irreducible k-points) to 3 s (11 bands, 300 irreducible k-points) on 4 vCPUs (AMD EPYC), summing to 9 s.", "Together these used 39 vCPU-minutes."]}}